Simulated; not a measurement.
{"formula": "BaZnTiSe4", "space_group": "P4/nbm", "property": "lattice thermal conductivity", "of": {"temperature_K": 300}, "method": {"name": "the phonons' Boltzmann equation with three-phonon, four-phonon and isotope scattering, and wave-like tunnelling between branches, on forces from r²SCAN+rVV10", "program": "The DFT code, phono3py 4.13 and FourPhonon 1.3, with our own scripts for the force constants", "known_error": "In our test of r²SCAN near 300 K on 44 crystals that are bonded in three dimensions, it lay typically 13% above single crystals' measured values and 50% above polycrystals', and one in ten was off by a factor of 2."}, "notes": ["The crystal is taken as perfectly ordered, and any mixing of its elements on one kind of site, as in a solid solution, would usually lower the conductivity, and greatly if their masses differ widely.", "The conductivity is a mean over directions, for the perfect lattice as it is at 0 K, whether or not that survives to this temperature.", "The force constants were fitted to the forces in 72 randomly displaced supercells, with Born charges found by perturbation theory with r²SCAN.", "The strongest bonds set the cubic forces' share, which says little of a loosely held atom.", "The carriers' medians are weighted by the heat that each mode carries, and that of the free path needn't be the product of the other two. These medians follow whichever modes still carry the heat, so more scattering can raise them.", "Branches are counted from the lowest at each wavevector.", "The phonons' mesh has 539 wavevectors, and a listed mode's share of the heat is that of all its equivalent wavevectors together. The modes nearest Γ also stand for the longer waves that the mesh misses, so their shares, and those of the lowest frequencies, depend on the mesh.", "Tunnelling between branches is in the conductivity, and is left out of the shares of the heat and of the medians.", "Wavevectors q are in the reciprocal axes of the conventional cell.", "The remaining notes are on the crystal's structure and ground state.", "The gap in r²SCAN+rVV10 is typically 20 to 30% too narrow, by our tests."], "values": {"conductivity_W_per_m_K": 1.9, "conductivity_by_axis_W_per_m_K": {"a": 1.5, "b": 1.5, "c": 2.7}, "isotopically_pure_conductivity_W_per_m_K": 1.9, "conductivity_in_100_nm_grains_W_per_m_K": 1.4, "conductivity_by_axis_within_one_100_nm_grain_W_per_m_K": {"a": 1.1, "b": 1.1, "c": 2.0}, "frequency_below_which_heat_is_carried_in_100_nm_grains_cm-1": {"50%": 42, "90%": 105}, "percent_of_heat_by_the_lowest_three_branches_in_100_nm_grains": 43, "lattice_thermal_diffusivity_mm2_per_s": 1.4, "isochoric_heat_capacity_MJ_per_m3_K": 1.34, "heat_carriers": {"median_free_path_nm": 20, "median_speed_km_per_s": 1.7, "median_lifetime_ps": 12, "percent_of_heat_capacity_that_carries_half_the_heat": 1.4}, "frequency_below_which_heat_is_carried_cm-1": {"50%": 33, "90%": 95}, "percent_of_heat_by_frequency_cm-1": {"0 to 20": 27, "20 to 40": 31, "40 to 60": 14, "60 to 80": 10, "80 to 100": 8, "100 to 120": 4, "120 to 140": 4, "over 140": 2}, "percent_of_heat_by_branch": {"1": 19, "2": 21, "3": 13, "4": 16, "5": 3, "6": 2, "7 to 42": 27}, "modes_that_carry_the_most_heat": [{"branch": 3, "at": "q = (0, 0, 1/11)", "equivalent_wavevectors": 2, "frequency_cm-1": 20, "speed_km_per_s": 3.8, "lifetime_ps": 76, "percent_of_heat": 3.8}, {"branch": 4, "at": "q = (1/7, 0, 1/11)", "equivalent_wavevectors": 8, "frequency_cm-1": 26, "speed_km_per_s": 3.3, "lifetime_ps": 26, "percent_of_heat": 3.7}, {"branch": 2, "at": "q = (1/7, 0, 0)", "equivalent_wavevectors": 4, "frequency_cm-1": 11, "speed_km_per_s": 1.8, "lifetime_ps": 120, "percent_of_heat": 3.2}, {"branch": 2, "at": "q = (1/7, 0, 1/11)", "equivalent_wavevectors": 8, "frequency_cm-1": 17, "speed_km_per_s": 2.1, "lifetime_ps": 43, "percent_of_heat": 2.6}, {"branch": 1, "at": "q = (1/7, 0, 1/11)", "equivalent_wavevectors": 8, "frequency_cm-1": 13, "speed_km_per_s": 1.7, "lifetime_ps": 61, "percent_of_heat": 2.4}, {"branch": 3, "at": "q = (1/7, 0, 0)", "equivalent_wavevectors": 4, "frequency_cm-1": 20, "speed_km_per_s": 3.4, "lifetime_ps": 26, "percent_of_heat": 2.4}, {"branch": 1, "at": "q = (1/7, 0, 0)", "equivalent_wavevectors": 4, "frequency_cm-1": 10, "speed_km_per_s": 1.7, "lifetime_ps": 94, "percent_of_heat": 2.2}, {"branch": 4, "at": "q = (1/7, 1/7, 1/11)", "equivalent_wavevectors": 8, "frequency_cm-1": 31, "speed_km_per_s": 3.0, "lifetime_ps": 18, "percent_of_heat": 2.0}], "heat_capacity_weighted_anharmonic_linewidth_percent_of_frequency": 2.1, "cubic_forces_at_classical_thermal_displacements_percent_of_harmonic": 18, "four_phonon_percent_of_heat_carrying_phonons_scattering": 8, "tunnelling_percent_of_conductivity": 6}, "structure": {"origin_choice": 2, "cell": {"a": 8.209, "c": 6.042}, "sites": [["Ba", "2a", 0.25, 0.25, 0], ["Zn", "2d", 0.75, 0.25, 0.5], ["Ti", "2c", 0.75, 0.25, 0], ["Se", "8m", 0.0866, 0.9134, 0.2422]], "relaxed_in": "r²SCAN+rVV10", "starting_structure": "a calculated one, made by putting other elements into a structure from the Materials Project or the Crystallography Open Database and relaxing it with the learned potential PET-OMat"}, "ground_state": {"method": "r²SCAN+rVV10", "program": "dft", "energy_above_hull_meV_per_atom": 47, "magnetic_order": "none"}, "notes_on_the_results": {"notes": ["The conductivity would be 9% higher without four-phonon scattering, and 1% lower in the relaxation-time approximation.", "Our own correction for the longest sound waves, which phono3py's mesh samples poorly, gives 11% of the conductivity.", "The grains' walls are taken to scatter every phonon. The conductivity in grains includes 0.12 W/(m K) of tunnelling, which was calculated again with the walls' scattering added to the modes' widths. The values by axis within one grain include tunnelling.", "Tunnelling isn't calculated again for the mean values without four-phonon scattering and with one isotope of each element, but is held at 0.11 W/(m K).", "By the fitted force constants, the lowest optical mode at Γ is 20 cm⁻¹, with 67% of its kinetic energy on Ba and 33% on Se; and the lowest mode of the waves that double the cell, at X, is 31 cm⁻¹, moving the atoms mostly along c, with 55% of its kinetic energy on Ba and 36% on Se. Under 40 cm⁻¹ the fit can be off by tens of cm⁻¹, and can hide a weak instability. A mode can be low because its atoms are heavy, so these shares needn't show which atom is held most loosely.", "A separate calculation of its harmonic spectrum, by frozen waves, found no imaginary mode at its own wavevectors."]}, "run_times": {"this_property": ["Drawing of randomly displaced supercells: 1 s on 4 vCPUs (AMD EPYC).", "r²SCAN+rVV10 single point, 76 runs: from 12 s (42 atoms, 6 k-points) to 58 s (70 atoms, 12 k-points) on 16 vCPUs, summing to 28 min.", "r²SCAN DFPT permittivity and Born charges with their ground state (14 atoms, 48 k-points, further k-points of its own for the field's response): 25 s on 16 vCPUs (AMD EPYC).", "phono3py and FourPhonon, phonon Boltzmann transport with three-phonon scattering and randomly sampled four-phonon processes, after a fit of force constants to given forces (14 atoms, 539 three-phonon q-points): 2.8 min on 16 vCPUs (AMD EPYC).", "Together these used 8.2 vCPU-hours."]}}